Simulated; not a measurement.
{"formula": "Bi4Se3S3", "space_group": "Pmc2_1", "property": "point defect", "of": {"defect": "Se vacancy", "site": ["Se", "2a", 0, 0.0469, 0.7099]}, "method": {"name": "DD-RSH-CAM supercell at one k-point, with the atoms held where r²SCAN+rVV10 left them after a search in PBEsol, and corrected for its size", "program": "VASP 6.6.1, with our DFT code for the band gap and the permittivities, and pydefect 0.10.1 for the correction", "known_error": "Seven anion vacancies' levels were 0.2 eV from measured ones on average."}, "notes": ["The remaining notes are on the crystal's structure and ground state.", "Without spin–orbit coupling, the gap in r²SCAN+rVV10 of a compound of Pb, Bi or Po can be far wider than the real one, as it is in PbTe and Bi₂Te₃.", "With spin–orbit coupling a gap in r²SCAN+rVV10 is usually too narrow, so it needn't be nearer the real one than the gap without."], "caution": "Some of these results are doubtful; see the notes after them.", "values": {"host_band_gap_eV": 1.61, "stable_charges": [2, 0], "further_charges_may_be_stable": true, "transition_levels": [{"charges": "+2/0", "above_valence_band_eV": 1.39, "below_conduction_band_eV": 0.22}]}, "structure": {"cell": {"a": 4.062, "b": 11.312, "c": 11.572}, "sites": [["Bi", "2a", 0, 0.0877, 0], ["Bi", "2a", 0, 0.2911, 0.3265], ["Bi", "2b", 0.5, 0.2114, 0.6505], ["Bi", "2b", 0.5, 0.4215, 0.9702], ["Se", "2a", 0, 0.0469, 0.7099], ["Se", "2a", 0, 0.3846, 0.5433], ["Se", "2b", 0.5, 0.1177, 0.4337], ["S", "2a", 0, 0.3075, 0.8651], ["S", "2b", 0.5, 0.1991, 0.1063], ["S", "2b", 0.5, 0.4456, 0.2738]], "relaxed_in": "r²SCAN+rVV10", "starting_structure": "a calculated one from the Materials Project"}, "ground_state": {"method": "r²SCAN+rVV10", "program": "our DFT code", "energy_above_hull_meV_per_atom": 11, "magnetic_order": "none"}, "notes_on_the_results": {"notes": ["Charges from +2 to 0 were calculated, in a supercell of 60 atoms whose images lie 11.3 Å apart. There, at one mean-value k-point, away from Γ, VASP relaxed eight defect structures with PBEsol, and then, with r²SCAN+rVV10, the best at each charge that the defect held. A relaxation stops, often at its first step in the second functional, once it is predicted to gain under 4 meV more in the first or 8 meV in the second, and that gain is counted. One that runs out of steps may have up to 50 meV left. The size correction (after Kumagai and Oba) uses a static permittivity of 20 to 107 by axis. Of three sites it is on the one that is lowest at a charge of +2, by 0.36 and 0.40 eV in PBEsol. Its other charges were started only there, and on another site its levels may differ.", "VASP then ran DD-RSH-CAM on two of the defect's structures and on the perfect cell, with the atoms held. Those are the states that were stable in r²SCAN or might become so, and the hybrid hasn't tested any other charge. The valence-band top is the perfect cell's highest level, moved by r²SCAN's step from its k-point to the true top, and the gap of 1.6 eV is DD-RSH-CAM's by our DFT code. These values leave out spin–orbit coupling, which narrows the ground state's gap by 0.51 eV. DD-RSH-CAM's share of exact exchange falls from 100% at short range to 7% at long range, which is the inverse of the crystal's electronic permittivity, and is half way between at 0.4 Å.", "As the Fermi level rises through the gap, the defect's charge seems to go from +2 to 0. (+2/0) lies 1.39 eV above the valence-band top and 0.22 eV below the conduction-band bottom. It takes more than one electron at once (negative U), and there the charge +1 lies 0.21 eV higher by a hydrogen-like estimate. No negative state was found to be stable in the gap.", "Counting from the valence-band top, the study from r²SCAN+rVV10's energies, in HSE06's gap of 1.7 eV, has (+2/0) at 1.33 eV. That puts (+2/0) 0.35 eV below HSE06's conduction-band bottom.", "At a charge of +2, its 4 nearest Bi (at first 2.84 to 3.39 Å away) move by 0.1 to 0.4 Å outwards, and its nearest S (at first 3.45 Å away) moves about 0.15 Å inwards. At a charge of 0, its 4 nearest Bi (at first 2.84 to 3.39 Å away) move by up to 0.3 Å outwards and 0.4 Å inwards, and its nearest S (at first 3.45 Å away) moves about 0.05 Å inwards.", "No run was made at a negative charge, since the search stops where PBEsol shows no level of the defect's own for more electrons, so such a state isn't ruled out.", "The study in r²SCAN has these doubts, which the hybrid hasn't tested. With the Fermi level at the valence-band top, S on Se's site and a distant vacancy of S together cost 0.9 eV less, so there this vacancy may turn into such a pair. A separate search, for the crystal's doping limits, found this defect lower, with a formation energy at the valence-band top of 4.16 eV at a charge of −2, though perhaps on another site. So a stable charge or a level may be missing or wrong here."]}, "run_times": {"this_property": ["Our DFT code, r²SCAN DFPT permittivity and Born charges with their ground state (20 atoms, 40 k-points, further k-points of its own for the field's response): 3.5 min on 16 vCPUs (AMD EPYC).", "Our DFT code, RPA@r²SCAN dielectric matrix at one q-point with its ground state (20 atoms, 2 k-points, 2,218 empty bands, 100 eV screening cutoff): 2.3 min on 16 vCPUs (AMD EPYC).", "Our DFT code, DD-RSH-CAM single point (20 atoms, 32 k-points): 2.3 min on 32 vCPUs (AMD EPYC).", "Our DFT code, DD-RSH-CAM's screened stand-in single point with band energies (20 atoms, 32 k-points, bands at 3 k-points): 4.4 min on 32 vCPUs (AMD EPYC).", "Our DFT code, r²SCAN single point, 2 runs (20 atoms): 25 s (20 k-points) and 49 s (84 k-points) on 4 vCPUs (AMD EPYC).", "Our DFT code, r²SCAN single point with band energies, 2 runs (20 atoms, 20 k-points): 19 s (bands at 18 k-points) and 28 s (bands at 59 k-points) on 16 vCPUs (AMD EPYC).", "Our DFT code, r²SCAN single point with band energies, 2 runs (20 atoms): 31 s (20 k-points, bands at 7 k-points) and 41 s (63 k-points, bands at 4 k-points) on 4 vCPUs (AMD EPYC).", "Our DFT code, HSE06 single point with band energies (20 atoms, 32 k-points, bands at 3 k-points): 3.5 min on 32 vCPUs (AMD EPYC).", "Our DFT code, r²SCAN DFPT Γ-point phonons, permittivity and Born charges with their ground state (20 atoms, 40 k-points, further k-points of its own for the field's response): 5.7 min on 16 vCPUs (AMD EPYC).", "pydefect, finite-size charge corrections, 8 runs: 2 to 4 s each on 4 vCPUs, summing to 24 s.", "Its runs, timed or not, include those on the perfect crystal, and the semilocal search for the defect's structures."]}}